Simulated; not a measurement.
{"formula": "La2YAu2Zn2Si4", "space_group": "Immm", "property": "Mössbauer parameters", "of": {"nucleus": "197Au"}, "method": {"name": "r²SCAN", "program": "dft", "known_error": "Those of linear gold(I) were 11 to 38% too small, and those of square-planar gold(III) up to 1.9 mm/s off, most of all where the measured one is near zero."}, "notes": ["Spin–orbit coupling is left out, which can move the gradients at and beside Au. In our tests it moved some heavy elements' by next to nothing, and Bi's in Bi₂Se₃ by over half."], "values": {"sites": {"Au": {"isomer_shift_mm_per_s": null, "quadrupole_splitting_mm_per_s": -1.28, "Vzz_1e21_V_per_m2": -11.9, "asymmetry": 0.32, "Vzz_axis": "along c"}}}, "structure": {"cell": {"a": 4.236, "b": 4.299, "c": 24.69}, "sites": [["La", "4i", 0, 0, 0.1452], ["Y", "2b", 0, 0.5, 0.5], ["Au", "4j", 0.5, 0, 0.2506], ["Zn", "4i", 0, 0, 0.4067], ["Si", "4i", 0, 0, 0.3089], ["Si", "4j", 0.5, 0, 0.4529]], "relaxed_in": "r²SCAN", "starting_structure": "a calculated one from the Open Quantum Materials Database"}, "ground_state": {"method": "r²SCAN", "program": "dft", "energy_above_hull_meV_per_atom": 79, "magnetic_order": "none"}, "notes_on_the_results": {"notes": ["The parameters are for atoms at rest. Velocities are for the γ ray of 77.3 keV. The splitting has the sign of eQVzz, for the ground level's tabulated quadrupole moment Q of +547 mb (Stone, IAEA, INDC(NDS)-0833, 2021).", "At Au the isomer shift comes out as +2.25 mm/s.", "By Löwdin's projections in the DFT code, Au's d orbitals hold 9.57 electrons, and dxy + dx²−y² − (dxz + dyz)/2 − dz² is +0.05, with z along the axis of Vzz. These counts move charge from anions to cations, so they compare only between sites with like neighbours, and to about 0.03 electron. A positive imbalance makes Vzz more positive, but uneven p orbitals, which aren't counted, often outweigh it.", "The isomer shift is against a source in Pt, from the density at the nucleus by a straight line that is fitted to the measured shifts of 12 sites. It misses those by nearly a fifth of their range, so the shift isn't given as a value."]}, "run_times": {"this_property": ["r²SCAN single point with electric field gradients (11 atoms, 880 k-points): 50 s on 4 vCPUs (Intel Xeon).", "r²SCAN single point with electric field gradients on a coarser k-mesh as a check (11 atoms, 400 k-points): 66 s on 4 vCPUs (Intel Xeon).", "r²SCAN single point (11 atoms, 400 k-points): 39 s on 4 vCPUs (AMD EPYC).", "Together these used 10 vCPU-minutes."]}}